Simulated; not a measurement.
{"formula": "Hf3Ru4Zn", "space_group": "P4/mmm", "property": "Bader charges", "method": {"name": "r²SCAN, with Bader's analysis of the density", "program": "our DFT code", "known_error": "In our tests on over 100 crystals, our DFT code's and VASP's mean charges of an element differed by 0.01 e in the median, and by about 0.3 e at most, in perchlorates, where our DFT code's match a calculation with all the electrons."}, "notes": ["Sites are numbered by element in the order of the structure's list, and are given only where an element's atoms differ by 0.05 e or more.", "A Bader charge is not an oxidation state: in a salt it's usually smaller, and in an alloy it also counts how the atoms share the space.", "Our own script averages the atoms' charges, and gives any maximum of the density on a bond between two like atoms of a non-metal or metalloid to those atoms.", "Electrons between the atoms, as in an electride, count as an atom's unless the density has a maximum there.", "The values leave out spin–orbit coupling."], "structure": {"cell": {"a": 3.21, "c": 12.399}, "sites": [["Hf", "1a", 0, 0, 0], ["Hf", "2g", 0, 0, 0.2644], ["Ru", "2h", 0.5, 0.5, 0.1286], ["Ru", "2h", 0.5, 0.5, 0.3864], ["Zn", "1b", 0, 0, 0.5]], "relaxed_in": "r²SCAN", "starting_structure": "a calculated one from the Alexandria database"}, "values": {"mean_charges_e": {"Hf": 1.57, "Ru": -1.23, "Zn": 0.22}, "charges_of_unlike_sites_e": {"Ru1": -1.49, "Ru2": -0.98}, "mean_basin_volumes_Å3": {"Hf": 12.6, "Ru": 19.5, "Zn": 11.8}}, "ground_state": {"method": "r²SCAN", "program": "our DFT code", "energy_above_hull_meV_per_atom": 20, "magnetic_order": "none"}, "run_times": {"this_property": ["Our DFT code, r²SCAN single point with Bader charges (8 atoms, 676 k-points): 28 s on 4 vCPUs (AMD EPYC)."]}}